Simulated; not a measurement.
{"formula": "VMoPt6", "space_group": "C2/m", "property": "orbital make-up of the electronic states", "method": {"name": "r²SCAN, with Löwdin's projections of the states", "program": "our DFT code", "known_error": "In our tests on 61 crystals, our DFT code and VASP agreed within 0.05 eV on a centre and 1 point on a share nine times in ten, but another choice of orbitals often changes a share by 10 to 60% of itself, and typically moves a centre by 0.1 eV, or by 0.3 for an early metal's d and 0.7 for a metal's p."}, "notes": ["Our DFT code projects the states on free atoms' orbitals, made orthogonal by Löwdin's method, and our own script averages over energy, so counts and shares are approximate.", "A shell's centre is the mean energy of the middle 80% of its filled states, over all its element's atoms, and its marks are the means around their 10% and 90% points. Its count includes its share of the bonds, so a formally empty shell has one too.", "Energies are from the Fermi level, and states are counted down to −12 eV, or −17 for V 3d and Mo 4d. A shell may have gaps between its marks, so its centre is a mean and needn't be a level. Weight in a distant band can pull a mark far out, and the centre too.", "Densities of states are of both spins, and are converged to about 5%, except beside narrow peaks and in dips. Those at the Fermi level are averaged over about 0.1 eV, so beside a steep edge they take in its tail.", "The rest of the states lies in shells that aren't named, such as most elements' outer s, or in no orbital, as between the atoms. Most metals' empty p shells aren't projected on, so their neighbours' counts and shares take in part of that weight.", "These states are calculated without spin–orbit coupling, which would split Pt 5d.", "The remaining notes are on the crystal's structure and ground state.", "r²SCAN can give a metal moments that are too large, or that the real one lacks, and can choose the wrong order."], "caution": "The crystal's structure or ground state is in some doubt; see the notes after the results.", "structure": {"cell": {"a": 8.874, "b": 3.885, "c": 7.742, "beta": 115.88}, "sites": [["V", "2a", 0, 0, 0], ["Mo", "2c", 0, 0, 0.5], ["Pt", "4i", 0.2496, 0, 0.3747], ["Pt", "4i", 0.2504, 0, 0.8754], ["Pt", "4i", 0.4986, 0, 0.2512]], "relaxed_in": "r²SCAN", "starting_structure": "a calculated one from the Alexandria database"}, "values": {"filled_shells": {"V 3d": {"electrons_per_atom": 3.7, "centre_eV": -1.98, "lower_mark_eV": -5.4, "upper_mark_eV": -0.2}, "Mo 4d": {"electrons_per_atom": 5.1, "centre_eV": -3.34, "lower_mark_eV": -6.5, "upper_mark_eV": -0.5}, "Pt 5d": {"electrons_per_atom": 8.9, "centre_eV": -3.78, "lower_mark_eV": -6.2, "upper_mark_eV": -1.1}}, "states_at_the_fermi_level_per_eV_per_atom": 0.53, "mean_states_per_eV_per_atom_in_ranges_from_the_fermi_level": {"−1.5 to 0 eV": 0.97, "−0.3 to 0 eV": 0.85, "0 to 0.3 eV": 0.5, "0 to 1.5 eV": 0.83}, "shares_at_the_fermi_level_percent": {"Pt 5d": 49, "V 3d": 21, "Mo 4d": 20, "the rest": 9}, "states_at_the_fermi_level_per_eV_per_atom_of_its_element": {"V 3d": 0.89, "Mo 4d": 0.87, "Pt 5d": 0.35}}, "ground_state": {"method": "r²SCAN", "program": "our DFT code", "energy_above_hull_meV_per_atom": 11, "magnetic_order": "antiferromagnetic", "kind_of_order_is_decided_in_this_method": false}, "notes_on_the_results": {"notes": ["Within 1.5 eV of the Fermi level the density of states, per eV and atom and averaged over about 0.1 eV, is highest (1.27) at −0.50 eV. Within 1.5 eV of the Fermi level it is lowest (0.50) at +0.20 eV.", "The remaining notes are on the crystal's structure and ground state.", "The magnetic order is undecided, since the lowest states are too close to rank with confidence.", "A non-collinear magnetic order, of which none was calculated, is likely to be lower."]}, "run_times": {"this_property": ["Our DFT code, r²SCAN single point with density of states (16 atoms, 240 k-points, 1,400-point k-mesh for the density of states, spin-polarised): 3.8 min on 16 vCPUs (AMD EPYC)."]}}